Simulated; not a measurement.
{"formula": "Cs3V2Cl9", "space_group": "P6_3/mmc", "property": "electric field gradients and quadrupole couplings", "method": {"name": "r²SCAN+U+rVV10 (U = 1 eV on V)", "program": "dft", "known_error": "In our tests on 74 crystals, none a known magnet or with a U, 83 quadrupole couplings lay typically 10% from the measured ones, but small ones can be far off, and in four salts with nearly degenerate d orbitals Fe's Mössbauer splittings were mostly 1.6 to 3 times too large."}, "notes": ["The gradients are for atoms at rest. Vzz is the tensor's principal value of largest size. A coupling is the size of eQVzz/h, for the isotope's tabulated quadrupole moment Q (Stone, IAEA, INDC(NDS)-0833, 2021). A site's number counts its element's sites in the structure's order.", "The gradients are those of the magnetic state, whose order, uneven filling of the orbitals or slight distortion can give a site a gradient or an asymmetry that the structure's symmetry forbids. Where it makes a site's atoms differ, the largest is given. An NQR line leaves out the hyperfine field of that order, which would split it.", "The remaining notes are on the crystal's structure and ground state.", "In our tests on five chlorides and bromides, the gap in r²SCAN with a U was up to 1.5 eV too narrow.", "r²SCAN+U+rVV10 can choose the wrong magnetic order, or give one to a crystal that really has none."], "caution": "The crystal's structure or ground state is in some doubt; see the notes after the results.", "values": {"sites": {"Cs1": {"Vzz_1e21_V_per_m2": -1.87, "asymmetry": 0.0, "isotope": "133Cs", "quadrupole_coupling_size_MHz": 0.155, "highest_NQR_line_MHz": 0.033}, "Cs2": {"Vzz_1e21_V_per_m2": 3.97, "asymmetry": 0.0, "isotope": "133Cs", "quadrupole_coupling_size_MHz": 0.33, "highest_NQR_line_MHz": 0.071}, "V": {"Vzz_1e21_V_per_m2": 7.17, "asymmetry": 0.0, "isotope": "51V", "quadrupole_coupling_size_MHz": 9.02, "highest_NQR_line_MHz": 1.93}, "Cl1": {"Vzz_1e21_V_per_m2": -9.24, "asymmetry": 0.27, "Vzz_axis": "at right angles to c", "isotope": "35Cl", "quadrupole_coupling_size_MHz": 18.2, "highest_NQR_line_MHz": 9.23}, "Cl2": {"Vzz_1e21_V_per_m2": 8.75, "asymmetry": 0.34, "Vzz_axis": "towards a neighbouring V", "isotope": "35Cl", "quadrupole_coupling_size_MHz": 17.3, "highest_NQR_line_MHz": 8.81}}}, "structure": {"cell": {"a": 7.19, "c": 17.747}, "sites": [["Cs", "2b", 0, 0, 0.25], ["Cs", "4f", "1/3", "2/3", 0.0799], ["V", "4f", "1/3", "2/3", 0.6569], ["Cl", "6h", 0.5152, 0.0304, 0.25], ["Cl", "12k", 0.1748, 0.3496, 0.5899]], "relaxed_in": "r²SCAN+U+rVV10 (U = 1 eV on V)", "starting_structure": "a calculated one from the Materials Project"}, "ground_state": {"method": "r²SCAN+U+rVV10", "program": "dft", "energy_above_hull_meV_per_atom": 0, "magnetic_order": "antiferromagnetic", "kind_of_order_is_decided_in_this_method": false}, "notes_on_the_results": {"notes": ["By Löwdin's projections, Cl1's p orbital along the axis of Vzz holds 1.89 electrons, and the two across it 1.78 each on average; Cl2's p orbital along the axis of Vzz holds 1.71 electrons, and the two across it 1.85 each on average. These counts move charge from anions to cations, so they compare only between sites with like neighbours, and to about 0.03 electron. In our tests an imbalance of under 0.2 electron followed the gradient poorly.", "The remaining notes are on the crystal's structure and ground state.", "The magnetic order is undecided, since the lowest states are too close to rank with confidence.", "The gap depends on the order: in r²SCAN+U+rVV10 and on the same k-points, another state, with a net moment of 4.0 μB per formula unit, has a gap that is 0.28 eV narrower.", "The electrons with a U may settle in several states, and this is the lowest that a search found in this cell."]}, "run_times": {"this_property": ["r²SCAN+U+rVV10 single point with electric field gradients (28 atoms, 81 k-points, spin-polarised): 56 s on 16 vCPUs (AMD EPYC).", "r²SCAN+U+rVV10 single point (28 atoms, 81 k-points, spin-polarised): 49 s on 16 vCPUs (AMD EPYC).", "Together these used 28 vCPU-minutes."]}}